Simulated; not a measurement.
{"formula": "BaCO3", "space_group": "R3m", "property": "effective masses", "method": {"name": "r²SCAN without spin–orbit coupling or phonons, as the bare bands' conductivity masses, averaged over each edge's carriers at 300 K", "program": "The DFT code and BoltzTraP2 26.3.1", "known_error": "In our tests against HSE06 with spin–orbit coupling, r²SCAN's mean masses were 8% off for the electrons of 12 semiconductors and 13% off for the holes of nine, which were mostly too light."}, "notes": ["A carrier's mass is the harmonic mean over directions.", "The distance to the next band is the least at one k-point, among the states within 0.1 eV of the edge.", "Coordinates of k are in the reciprocal axes of the conventional cell.", "The remaining notes are on the crystal's structure and ground state.", "A real form can lie above another if it is made at high pressure or temperature. DFT can also misrank two forms, as r²SCAN puts rutile above anatase, and hcp Co above bcc.", "The gap in r²SCAN is typically 20 to 30% too narrow, by our tests."], "structure": {"cell": {"a": 5.359, "c": 9.034}, "sites": [["Ba", "3a", 0, 0, 0], ["C", "3a", 0, 0, 0.4413], ["O", "9b", 0.1388, 0.8612, 0.4384]], "relaxed_in": "r²SCAN", "starting_structure": "a calculated one from the Materials Project"}, "values": {"electron_mass_mₑ": 1.1, "electron_masses_by_direction_mₑ": {"in the ab plane": 1.1, "along c": 1.3}, "electron_density_of_states_mass_mₑ": 1.7, "effective_density_of_conduction_states_at_300_K_per_cm3": 5.4e+19, "conduction_bottom_at": "near k = (0, 0, 0.3)", "distance_to_the_next_conduction_band_eV": 0.4, "hole_mass_mₑ": 2.8, "hole_masses_by_direction_mₑ": {"in the ab plane": 2.0, "along c": 9.0}, "hole_density_of_states_mass_mₑ": 3.3, "effective_density_of_valence_states_at_300_K_per_cm3": 1.5e+20, "valence_top_at": "zone-boundary point k = (0, 0, 1.5)", "distance_to_the_next_valence_band_eV": 1.09}, "ground_state": {"method": "r²SCAN", "program": "dft", "energy_above_hull_meV_per_atom": 21, "magnetic_order": "none"}, "notes_on_the_results": {"notes": ["The remaining notes are on the crystal's structure and ground state.", "The crystal lies 21 meV per atom above another structure of this formula, a measured one (COD 9013804) in space group Pnma."]}, "run_times": {"this_property": ["r²SCAN single point with band energies, 6 runs (5 atoms, 175 k-points): from 6 s (bands at 71 k-points) to 14 s (bands at 320 k-points) on 4 vCPUs, summing to 52 s.", "BoltzTraP2, band interpolation and Boltzmann transport (5 atoms, 3 bands, 365 irreducible k-points): 6 s on 4 vCPUs (AMD EPYC).", "Together these used 3.9 vCPU-minutes."]}}